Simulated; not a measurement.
{"formula": "RbKF2", "space_group": "R-3m", "property": "band gap", "method": {"name": "HSE06, without phonons or spin–orbit coupling, but for the values that name the coupling", "program": "dft"}, "notes": ["Coordinates of k are in the reciprocal axes of the conventional cell."], "structure": {"cell": {"a": 3.867, "c": 19.02}, "sites": [["Rb", "3a", 0, 0, 0], ["K", "3b", 0, 0, 0.5], ["F", "6c", 0, 0, 0.2451]], "relaxed_in": "r²SCAN", "starting_structure": "a calculated one from the Alexandria database"}, "values": {"band_gap_eV": 7.96, "gap_type": "indirect, but nearly direct", "valence_top_at": "zone-boundary point k = (0, 0.5, 1)", "conduction_bottom_at": "Γ", "least_direct_gap_eV": 7.97, "least_direct_gap_at": "Γ", "band_gap_with_spin_orbit_eV": 7.93}, "ground_state": {"method": "r²SCAN", "program": "dft", "energy_above_hull_meV_per_atom": 5, "band_gap_eV": 6.65, "magnetic_order": "none"}, "notes_on_the_results": {"notes": ["The gap with spin–orbit coupling is HSE06's, less the 0.03 eV that the coupling takes from the gap in r²SCAN on this structure."], "on_the_method": {"known_error": "In our tests on 19 halides to which it gave over 6 eV, HSE06 was 2 eV narrower than the measured gap on average."}}, "run_times": {"this_property": ["HSE06 single point with band energies (4 atoms, 64 k-points, bands at 4 k-points): 9 s on 16 vCPUs (Intel Xeon).", "r²SCAN+SOC single point with band energies (4 atoms, 108 k-points, with a search for the band edges over many further k-points): 8 s on 4 vCPUs (Intel Xeon).", "Together these used 2.9 vCPU-minutes.", "Of these, the runs added for a study of the band edges with spin–orbit coupling (methods run: r²SCAN+SOC) used 32 vCPU-seconds.", "A calculation may also rest on runs that weren't added for it."]}}